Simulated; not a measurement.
{"material": "amorphous SiO₂/largely crystalline HfO₂ with an oxide layer of Nb, at 3.6×10¹⁴ cations/cm²", "family": "thinner and thicker dipole layers between amorphous silica and largely crystalline hafnia", "design": {"dopant": "Nb", "codopant": null, "share": 50, "cations": 4}, "added_cations_1e14_per_cm2": {"Nb": 3.63}, "method": "Learned potentials made this structure. NEP89 quenched the two films, and PET-MAD relaxed them, and then, with every mass set to 25 u, melted the middle of the stack at 5000 K, held it at 3200 K for 4.5 ps, cooled it to 1400 K in 9 ps and then to 100 K, and relaxed it. r²SCAN at 500 eV (PAW, Γ point, dipole correction) then relaxed it for up to 12 steps, towards 0.12 eV/Å. Atoms tagged 0 stayed where the potentials put them, and those tagged 2 moved as one body. The undoped stacks' and crystalline oxides' values were calculated beforehand in the DFT code, with the same PAW files. A threshold shift is the vacuum step of a blank, which is the same stack with a layer of HfO₂, less this stack's. The blank's layer has as many cations as this one. What HSE06 adds to the blank is taken from a blank with eight. No cell was tested for whether bonds still join the silica to the hafnia.", "check_against_measurements": "At this dose the method failed its check. With La, Al and Y, mean shifts from the blank were 0.165 V off, where predicting no shift gives 0.166, though the three came out in the measured order. From the stack with no layer, which wasn't the check's zero, they were 0.05 V off. The measured values were interpolated or scaled from other doses, and the other elements and quantities are unchecked at this one. No measured shift was compared for Nb.", "limits": "There is no silicon channel, gate metal or fixed charge, and the layer was put at the interface by hand. The potentials have no explicit long-range electrostatics. PET-MAD's energies favour large dipoles more than r²SCAN's do, so it probably exaggerates differences between layers. The slab's free faces can set its gap. The melt's height is fixed by an assumed volume for each oxide, which the added thickness mostly repeats.", "note": "This is one small glass. Its step scatters from glass to glass by 0.6 to 1.2 V, depending on the layer, so only the mean of many is a prediction. A state's shares are as the DFT code divides it among the atoms, and another division would give other shares.", "zero_of_the_shifts": "The blank only adds HfO₂ to HfO₂, which should shift nothing, yet its vacuum step lies 0.21 ± 0.05 V from that of the stack with no layer, for an unknown cause. So the zero of these shifts is unsure by about that much, and those from the blank were mostly more negative than the measured ones.", "threshold_shift_of_all_cells_V": {"mean": -0.245, "standard_error": 0.067, "cells": 128, "mean_from_the_stack_with_no_layer": -0.032}, "r2SCAN": {"vacuum_step_hafnia_less_silica_eV": -0.866, "slab_gap_eV": 3.14, "highest_filled_state_shares": {"Si": 0.0, "O": 0.95, "Hf": 0.05, "Nb": 0.0}, "lowest_empty_state_shares": {"Si": 0.01, "O": 0.34, "Hf": 0.05, "Nb": 0.6}, "threshold_shift_V": -0.287, "largest_force_left_eV_per_angstrom": 0.099, "dopants": {"Nb": {"effective_coordination_number": 4.86, "oxygen_bond_angstrom": 1.925, "share_of_its_oxygens_on_Si": 0.55, "share_of_its_oxygens_on_Hf": 0.45}}, "Si_O_Si_bridges": 39, "oxygens_on_one_Si": 18, "O_O_bonds": 0}, "structure_from_the_learned_potentials": {"cell_angstrom": [10.5, 10.5, 28.0], "elements": "Si O O O O Si O Si O O O O O O O O Si O O O O Si Si O Si Si Si Si O O O O O O O O O Si O O O Si Si O O O Si O Si Si Si Si O O Si O O O O O O O Si Si O O Si Si O Si O O Hf O O O Hf O O Hf O Hf Hf Hf O O O Hf Hf Hf O O O O O O O O O O O Hf O Hf Hf O O O Hf Hf O Hf O Hf O O O O O Hf Hf O O O O O Hf O O O O Hf Hf O Hf O O O O O O O Hf Hf O Nb Nb O O O Nb Nb O O O O O O", "tags": "11111001100110100000000001110111011111111100100110011011011010110000000121211111112121121212121212212222112111111121222221222111221221112222122211111111111111", "positions_angstrom": [[1.673, 9.574, 11.175], [5.48, 3.462, 10.332], [5.383, 0.287, 12.323], [2.102, 8.057, 10.793], [4.101, 0.229, 10.12], [8.188, 0.898, 6.669], [1.486, 5.811, 5.02], [3.951, 0.656, 11.66], [8.209, 8.714, 12.149], [5.612, 6.841, 7.017], [10.018, 4.666, 8.28], [8.112, 3.112, 9.769], [3.752, 10.336, 14.79], [2.063, 1.444, 7.64], [9.101, 9.081, 9.843], [3.98, 1.221, 5.692], [5.26, 0.381, 6.262], [0.76, 6.857, 7.336], [5.217, 0.581, 7.863], [10.128, 4.132, 5.773], [8.543, 2.496, 6.996], [6.962, 6.324, 7.816], [1.515, 7.2, 5.93], [6.756, 0.891, 5.857], [4.861, 9.972, 8.971], [1.267, 6.67, 10.975], [9.169, 2.042, 10.435], [10.039, 2.737, 13.299], [9.312, 0.175, 5.695], [4.093, 4.906, 12.116], [0.208, 9.512, 11.859], [1.786, 5.987, 12.341], [3.102, 7.544, 6.143], [1.62, 10.419, 9.812], [6.388, 8.752, 13.77], [2.701, 10.286, 12.198], [6.31, 9.434, 9.638], [4.56, 0.649, 15.905], [2.925, 4.882, 14.492], [10.22, 1.529, 9.269], [6.648, 5.425, 9.124], [4.714, 3.451, 11.768], [1.259, 4.335, 5.734], [4.125, 8.691, 8.278], [1.48, 5.744, 9.661], [7.865, 5.227, 6.95], [2.407, 1.551, 6.01], [10.183, 7.041, 11.164], [7.443, 7.633, 14.383], [0.943, 5.465, 8.157], [9.067, 4.085, 7.029], [7.777, 9.156, 8.936], [7.353, 4.818, 11.564], [0.387, 9.993, 7.56], [9.55, 8.529, 11.28], [7.674, 0.56, 14.043], [1.448, 0.438, 5.314], [8.193, 0.914, 11.207], [6.535, 7.36, 15.739], [7.754, 7.709, 8.248], [10.054, 2.687, 11.668], [8.077, 10.421, 8.014], [6.933, 4.202, 10.152], [3.19, 5.788, 13.145], [0.643, 8.482, 5.377], [5.111, 9.277, 5.938], [0.287, 9.986, 5.936], [4.492, 8.036, 6.821], [2.027, 2.975, 5.276], [0.948, 0.635, 8.561], [1.867, 4.512, 7.237], [7.582, 6.252, 13.599], [8.448, 9.715, 21.441], [8.448, 6.306, 19.33], [4.568, 9.708, 22.927], [8.204, 2.111, 16.752], [5.088, 0.934, 18.921], [9.231, 10.299, 16.485], [0.954, 9.247, 14.997], [2.026, 2.315, 17.739], [5.705, 1.815, 15.749], [4.598, 8.423, 15.025], [0.614, 0.954, 22.538], [4.19, 7.975, 18.63], [7.333, 0.966, 21.158], [8.998, 7.516, 17.15], [3.784, 7.862, 16.698], [5.865, 0.961, 22.552], [7.37, 0.433, 16.061], [3.206, 6.2, 21.447], [6.913, 0.483, 18.254], [1.759, 9.702, 22.966], [6.099, 7.932, 18.546], [4.568, 6.203, 22.929], [3.459, 6.213, 19.308], [1.76, 6.199, 22.966], [5.704, 5.241, 17.715], [7.013, 6.215, 22.98], [1.763, 2.7, 22.965], [8.819, 2.751, 19.328], [4.618, 4.459, 20.964], [0.616, 7.952, 22.542], [4.614, 0.956, 20.966], [0.615, 4.452, 22.541], [6.725, 3.509, 16.852], [0.522, 3.76, 17.405], [4.571, 2.711, 22.921], [3.738, 1.061, 17.263], [7.187, 6.639, 17.586], [10.028, 7.782, 18.909], [0.793, 8.451, 17.494], [0.454, 0.536, 15.629], [0.493, 6.068, 18.951], [9.692, 4.599, 18.74], [9.861, 0.966, 20.954], [6.359, 4.443, 15.163], [9.865, 7.96, 20.959], [4.618, 7.951, 20.969], [9.818, 9.715, 22.912], [5.864, 4.462, 22.554], [8.451, 6.215, 21.447], [5.805, 3.137, 12.913], [7.336, 7.963, 21.161], [7.014, 2.713, 22.974], [7.01, 9.713, 22.971], [8.968, 9.611, 19.336], [4.204, 4.435, 18.728], [1.758, 2.188, 15.719], [2.087, 0.952, 21.15], [9.819, 6.21, 22.92], [5.623, 2.852, 18.489], [8.449, 2.716, 21.443], [3.204, 9.702, 21.448], [3.745, 9.814, 19.284], [9.073, 0.914, 18.529], [0.52, 1.0, 17.813], [9.862, 4.463, 20.958], [2.091, 7.95, 21.157], [7.336, 4.468, 21.163], [2.087, 4.451, 21.152], [3.231, 2.631, 19.348], [9.821, 2.711, 22.914], [5.867, 7.959, 22.556], [3.204, 2.703, 21.443], [10.296, 1.306, 13.971], [1.509, 4.328, 15.581], [7.2, 10.326, 12.476], [8.954, 8.119, 14.689], [3.845, 7.163, 13.656], [8.577, 3.283, 13.767], [7.141, 4.402, 13.463], [0.003, 7.868, 15.883], [3.004, 4.088, 17.109], [8.249, 4.781, 17.291], [3.635, 2.236, 11.784], [0.712, 6.094, 15.679], [5.609, 9.903, 16.297], [0.512, 3.818, 14.05]]}, "structure_after_r2SCAN": {"cell_angstrom": [10.5, 10.5, 28.0], "elements": "Si O O O O Si O Si O O O O O O O O Si O O O O Si Si O Si Si Si Si O O O O O O O O O Si O O O Si Si O O O Si O Si Si Si Si O O Si O O O O O O O Si Si O O Si Si O Si O O Hf O O O Hf O O Hf O Hf Hf Hf O O O Hf Hf Hf O O O O O O O O O O O Hf O Hf Hf O O O Hf Hf O Hf O Hf O O O O O Hf Hf O O O O O Hf O O O O Hf Hf O Hf O O O O O O O Hf Hf O Nb Nb O O O Nb Nb O O O O O O", "tags": "11111001100110100000000001110111011111111100100110011011011010110000000121211111112121121212121212212222112111111121222221222111221221112222122211111111111111", "positions_angstrom": [[1.712, 9.594, 11.163], [5.547, 3.446, 10.36], [5.432, 0.262, 12.329], [2.139, 8.075, 10.789], [4.13, 0.248, 10.128], [8.188, 0.898, 6.669], [1.486, 5.811, 5.02], [4.002, 0.656, 11.676], [8.274, 8.784, 12.241], [5.612, 6.841, 7.017], [10.018, 4.666, 8.28], [8.161, 3.104, 9.744], [3.789, 10.328, 14.87], [2.063, 1.444, 7.64], [9.076, 9.054, 9.878], [3.98, 1.221, 5.692], [5.26, 0.381, 6.262], [0.76, 6.857, 7.336], [5.217, 0.581, 7.863], [10.128, 4.132, 5.773], [8.543, 2.496, 6.996], [6.962, 6.324, 7.816], [1.515, 7.2, 5.93], [6.756, 0.891, 5.857], [4.861, 9.972, 8.971], [1.315, 6.686, 10.998], [9.216, 2.064, 10.46], [10.129, 2.801, 13.313], [9.312, 0.175, 5.695], [4.233, 4.911, 12.176], [0.245, 9.562, 11.836], [1.917, 6.001, 12.332], [3.102, 7.544, 6.143], [1.66, 10.416, 9.786], [6.508, 8.903, 13.943], [2.738, 10.299, 12.195], [6.306, 9.424, 9.618], [4.587, 0.66, 15.982], [3.034, 4.91, 14.525], [10.242, 1.526, 9.283], [6.67, 5.413, 9.123], [4.808, 3.439, 11.807], [1.259, 4.335, 5.734], [4.125, 8.691, 8.278], [1.469, 5.762, 9.666], [7.865, 5.227, 6.95], [2.407, 1.551, 6.01], [10.239, 7.073, 11.245], [7.481, 7.652, 14.429], [0.943, 5.465, 8.157], [9.067, 4.085, 7.029], [7.776, 9.155, 8.942], [7.459, 4.787, 11.551], [0.387, 9.993, 7.56], [9.578, 8.559, 11.321], [7.727, 0.717, 14.082], [1.448, 0.438, 5.314], [8.246, 0.949, 11.243], [6.606, 7.371, 15.806], [7.754, 7.709, 8.248], [10.116, 2.719, 11.678], [8.077, 10.421, 8.014], [6.99, 4.192, 10.149], [3.302, 5.806, 13.173], [0.643, 8.482, 5.377], [5.111, 9.277, 5.938], [0.287, 9.986, 5.936], [4.492, 8.036, 6.821], [2.027, 2.975, 5.276], [0.948, 0.635, 8.561], [1.867, 4.512, 7.237], [7.37, 6.353, 13.504], [8.552, 9.755, 21.506], [8.529, 6.34, 19.385], [4.672, 9.748, 22.993], [8.245, 2.106, 16.798], [5.152, 0.964, 18.976], [9.259, 10.292, 16.456], [0.969, 9.256, 15.021], [2.07, 2.333, 17.793], [5.727, 1.824, 15.804], [4.665, 8.425, 15.115], [0.718, 0.994, 22.604], [4.291, 7.996, 18.708], [7.437, 1.006, 21.223], [9.079, 7.531, 17.2], [3.871, 7.839, 16.771], [5.969, 1.001, 22.617], [7.396, 0.441, 16.098], [3.309, 6.24, 21.512], [6.978, 0.515, 18.323], [1.863, 9.742, 23.031], [6.193, 7.941, 18.617], [4.672, 6.243, 22.994], [3.559, 6.239, 19.375], [1.864, 6.239, 23.031], [5.773, 5.258, 17.745], [7.117, 6.255, 23.045], [1.867, 2.74, 23.03], [8.914, 2.784, 19.387], [4.722, 4.499, 21.029], [0.72, 7.992, 22.608], [4.718, 0.996, 21.032], [0.719, 4.492, 22.607], [6.79, 3.532, 16.895], [0.604, 3.802, 17.458], [4.675, 2.751, 22.986], [3.762, 1.086, 17.329], [7.27, 6.648, 17.653], [10.106, 7.828, 18.963], [0.861, 8.484, 17.535], [0.479, 0.552, 15.647], [0.564, 6.116, 19.021], [9.782, 4.633, 18.802], [9.965, 1.006, 21.02], [6.468, 4.444, 15.187], [9.969, 8.0, 21.024], [4.722, 7.991, 21.034], [9.922, 9.755, 22.978], [5.968, 4.502, 22.619], [8.555, 6.255, 21.512], [5.919, 3.113, 12.934], [7.44, 8.003, 21.227], [7.118, 2.753, 23.039], [7.114, 9.753, 23.036], [9.056, 9.654, 19.389], [4.272, 4.461, 18.771], [1.799, 2.215, 15.769], [2.191, 0.992, 21.216], [9.923, 6.25, 22.985], [5.677, 2.874, 18.533], [8.553, 2.756, 21.508], [3.308, 9.742, 21.514], [3.843, 9.838, 19.341], [9.115, 0.955, 18.572], [0.54, 1.036, 17.812], [9.966, 4.503, 21.023], [2.195, 7.99, 21.222], [7.439, 4.508, 21.228], [2.191, 4.491, 21.217], [3.279, 2.675, 19.404], [9.925, 2.751, 22.98], [5.97, 7.999, 22.621], [3.307, 2.743, 21.509], [10.344, 1.362, 13.995], [1.621, 4.329, 15.607], [7.268, 10.405, 12.554], [9.045, 7.952, 14.698], [3.964, 7.178, 13.694], [8.711, 3.444, 13.788], [7.196, 4.454, 13.462], [0.077, 7.852, 15.93], [3.091, 4.084, 17.147], [8.315, 4.785, 17.363], [3.712, 2.241, 11.829], [0.809, 6.086, 15.739], [5.628, 9.927, 16.421], [0.67, 3.836, 14.03]]}, "run_times": ["melt and quench of 2 cells with the learned potential PET-MAD, 64 runs (158 atoms): 1,985 to 5,702 s each on 4 vCPUs (AMD EPYC, Intel Xeon).", "r²SCAN relaxation, 128 runs (158 atoms): 85 to 743 s each on 16 vCPUs (AMD EPYC, Intel Xeon).", "HSE06 single point, 4 runs (158 atoms): 402 to 542 s each on 16 vCPUs (AMD EPYC)."]}